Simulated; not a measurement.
{"formula": "V2MoCo", "space_group": "P4/mmm", "property": "relaxed structure and formation energy", "method": {"name": "r²SCAN", "program": "dft", "known_error": "On magnetic metals in our tests, it missed measured formation enthalpies by 0.08 eV per atom and volumes by 2% on average. Its competing phases and elements may have used any of our builds. Put on one zero, their energies agreed within 0.13 meV per atom in nine of ten, but about one magnetic run in fifty ended in another state."}, "notes": ["A learned potential took the relaxation's first steps, and DFT finished it. No distortion of lower symmetry was looked for, except any that an order of spins or orbitals brings, so the crystal may be unstable against one.", "The hull is built from a list of measured and predicted phases of these elements, in the same method. Most of those were relaxed by a learned potential and then loosely by DFT, which in a few left the potential's cell as it was.", "In our tests the cohesive energies of 22 transition metals missed by 0.4 eV per atom on average, and a compound carries its elements' errors in proportion.", "The states at the Fermi level are averaged over about 0.1 eV.", "The formation energy is relative to bcc V, bcc Mo and ferromagnetic fcc Co (lower in r²SCAN than its usual form).", "Our list of phases has no other structure of this formula, so none was compared.", "r²SCAN puts the magnetic metals Cr, Fe and Co too low in energy beside many of their compounds, so one that has been made can seem unstable, most of all where that element is among its competing phases. In our tests, the formation energies of CoSb, Co₂P, Zr₂Co, HfCo₂, FeGe, FeSi and Cr₃Si lay about 0.1 to 0.2 eV per atom above measured ones, but those of Pt's alloys with Cr or Fe (CrPt₃, FePt, FePt₃ and Fe₃Pt) lay about as far below.", "r²SCAN can give a metal moments that are too large, or that the real one lacks, and can choose the wrong order."], "structure": {"cell": {"a": 4.18, "c": 3.012}, "sites": [["V", "2e", 0, 0.5, 0.5], ["Mo", "1a", 0, 0, 0], ["Co", "1c", 0.5, 0.5, 0]], "relaxed_in": "r²SCAN", "before_relaxation": {"source": "a calculated one from the Alexandria database", "space_group": "P4/mmm", "cell": {"a": 4.19, "c": 3.036}, "sites": [["V", "2e", 0, 0.5, 0.5], ["Mo", "1a", 0, 0, 0], ["Co", "1c", 0.5, 0.5, 0]]}}, "values": {"formation_energy_eV_per_atom": -0.108, "energy_above_hull_meV_per_atom": 40, "cohesive_energy_eV_per_atom": 5.03, "band_gap_eV": 0.0, "states_at_fermi_level_per_eV_per_atom": 0.66, "unenhanced_sommerfeld_coefficient_mJ_per_K2_per_mol_of_atoms": 1.55, "density_g_per_cm3": 8.1, "volume_Å3_per_atom": 13.16, "magnetic_order": "ferromagnetic", "kind_of_order_is_decided_in_this_method": true, "net_moment_μB_per_formula_unit": 1.25, "dimensions_of_bonding": 3, "is_polar": false, "nearest_neighbours_Å": {"V–Co": 2.58, "V–Mo": 2.58}, "neighbours": {"V": "4 Mo at 2.58 Å, 4 Co at 2.58 Å and 6 V (4 at 2.96 and 2 at 3.01 Å)", "Mo": "8 V at 2.58 Å, 4 Co at 2.96 Å and 2 Mo at 3.01 Å", "Co": "8 V at 2.58 Å, 4 Mo at 2.96 Å and 2 Co at 3.01 Å"}, "lowest_mixture_of_other_formulas": [{"formula": "VCo", "space_group": "Pm-3m", "share_of_atoms": 0.417, "formation_energy_eV_per_atom": -0.155, "structure_is_from": "the Materials Project"}, {"formula": "V2Mo3", "space_group": "R-3m", "share_of_atoms": 0.417, "formation_energy_eV_per_atom": -0.137, "structure_is_from": "Alexandria"}, {"formula": "V3Co", "space_group": "Pm-3n", "share_of_atoms": 0.167, "formation_energy_eV_per_atom": -0.16, "structure_is_from": "the Materials Project"}], "energy_above_that_mixture_meV_per_atom": 40}, "run_times": {"relaxation_and_ground_state": ["The learned potential PET-OMat, first guess at the structure, which DFT may not use (4 atoms): 8 s on 4 vCPUs (Intel Xeon).", "r²SCAN single point, 12 runs: from 6 s (4 atoms, 160 k-points, spin-polarised) to 26 s (8 atoms, 448 k-points, spin-polarised, light settings) on 4 vCPUs (AMD EPYC), summing to 2.8 min.", "r²SCAN single point, 3 runs (spin-polarised): from 9 s (8 atoms, 8×8×8 k-mesh, light settings) to 23 s (16 atoms, 256 k-points, light settings) on 16 vCPUs (AMD EPYC), summing to 52 s.", "r²SCAN relaxation (4 atoms, 700 k-points, spin-polarised, 5 steps): 12 s on 4 vCPUs (AMD EPYC).", "r²SCAN relaxation, 3 runs (spin-polarised): from 11 s (4 atoms, 3,872 k-points, 5 steps) to 27 s (8 atoms, 2,048 k-points, 4 steps) on 16 vCPUs (AMD EPYC), summing to 56 s.", "r²SCAN single point with band energies (4 atoms, 4,096 k-points, bands at 354 k-points, spin-polarised): 13 s on 16 vCPUs (AMD EPYC).", "Together these used 45 vCPU-minutes."]}}